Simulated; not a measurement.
{"formula": "Pt5Sn2", "space_group": "P4/mmm", "property": "orbital make-up of the electronic states", "method": {"name": "r²SCAN, with Löwdin's projections of the states", "program": "our DFT code", "known_error": "In our tests on 61 crystals, our DFT code and VASP agreed within 0.05 eV on a centre and 1 point on a share nine times in ten, but another choice of orbitals often changes a share by 10 to 60% of itself, and typically moves a centre by 0.1 eV, or by 0.3 for an early metal's d and 0.7 for a metal's p."}, "notes": ["Our DFT code projects the states on free atoms' orbitals, made orthogonal by Löwdin's method, and our own script averages over energy, so counts and shares are approximate.", "A shell's centre is the mean energy of the middle 80% of its filled states, over all its element's atoms, and its marks are the means around their 10% and 90% points. Its count includes its share of the bonds, so a formally empty shell has one too.", "Energies are from the Fermi level, and states are counted down to −12 eV, or −17 for Sn 5s and Sn 5p. A shell may have gaps between its marks, so its centre is a mean and needn't be a level. Weight in a distant band can pull a mark far out, and the centre too.", "Densities of states are of both spins, and are converged to about 5%, except beside narrow peaks and in dips. Those at the Fermi level are averaged over about 0.1 eV, so beside a steep edge they take in its tail.", "The rest of the states lies in shells that aren't named, such as most elements' outer s, or in no orbital, as between the atoms. Most metals' empty p shells aren't projected on, so their neighbours' counts and shares take in part of that weight.", "These states are calculated without spin–orbit coupling, which would split Pt 5d and Sn 5p."], "structure": {"cell": {"a": 4.023, "c": 7.595}, "sites": [["Pt", "1a", 0, 0, 0], ["Pt", "4i", 0, 0.5, 0.2622], ["Sn", "1b", 0, 0, 0.5], ["Sn", "1c", 0.5, 0.5, 0]], "relaxed_in": "r²SCAN", "starting_structure": "a calculated one from the Open Quantum Materials Database"}, "values": {"filled_shells": {"Pt 5d": {"electrons_per_atom": 9.1, "centre_eV": -3.31, "lower_mark_eV": -5.7, "upper_mark_eV": -1.3}, "Sn 5s": {"electrons_per_atom": 1.4, "centre_eV": -8.45, "lower_mark_eV": -10.4, "upper_mark_eV": -2.1}, "Sn 5p": {"electrons_per_atom": 2.6, "centre_eV": -4.61, "lower_mark_eV": -7.2, "upper_mark_eV": -1.1}}, "states_at_the_fermi_level_per_eV_per_atom": 0.18, "mean_states_per_eV_per_atom_in_ranges_from_the_fermi_level": {"−1.5 to 0 eV": 0.71, "−0.3 to 0 eV": 0.23, "0 to 0.3 eV": 0.17, "0 to 1.5 eV": 0.36}, "shares_at_the_fermi_level_percent": {"Pt 5d": 68, "Sn 5p": 21, "Sn 5s": 3, "the rest": 8}, "states_at_the_fermi_level_per_eV_per_atom_of_its_element": {"Pt 5d": 0.17, "Sn 5s": 0.017, "Sn 5p": 0.14}}, "ground_state": {"method": "r²SCAN", "program": "our DFT code", "energy_above_hull_meV_per_atom": 34, "magnetic_order": "none"}, "notes_on_the_results": {"notes": ["Within 1.5 eV of the Fermi level the density of states, per eV and atom and averaged over about 0.1 eV, is highest (1.12) at −1.10 eV. Within 1.5 eV of the Fermi level it is lowest (0.16) at +0.10 eV."]}, "run_times": {"this_property": ["Our DFT code, r²SCAN single point with density of states (7 atoms, 405 k-points, 2,304-point k-mesh for the density of states): 35 s on 4 vCPUs (AMD EPYC)."]}}